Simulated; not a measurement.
{"formula": "Mg3Rh4Sn", "space_group": "R-3m", "property": "optical response and colour of a metal", "method": {"name": "r²SCAN", "program": "dft", "known_error": "In our tests on 21 metals, its reflectance near 633 nm missed the measured one by 4 percentage points in the median, but by 19 to 28 in copper, TiN and AuAl₂, and in an earlier test by 38 in VN."}, "notes": ["The spectrum is that of independent particles, without local fields or spin–orbit coupling. The free electrons' damping isn't calculated, but taken as 0.1 eV. The transitions between bands are smeared by 0.1 eV, and their lifetimes, which would smooth peaks and dips, are left out.", "A reflectance is a flat surface's at normal incidence, and the colour is that of its mirror reflection in daylight. They and ε are means over polarisations. The film is free-standing and has that mean ε, and the sunlight is AM1.5G. The sphere is far smaller than the wavelength, and a value for a range is a mean over photon energy.", "The lowest plasmon is taken as the first energy at which ε₁ rises through zero with an ε₂ under 2, or under 5 if that zero is sharp. The strongest peak of energy loss can lie far higher. Over 8 eV ε₁ often grazes zero, so the plasmon can be many eV wide, and another zero could have counted. Its energy hasn't been tested against measurement."], "values": {"unscreened_plasma_energy_of_free_electrons_eV": 5.45, "least_unscreened_plasma_energy_over_polarisations_eV": 5.4, "polarisation_of_plasmon_and_onset": "none, as they are those of the mean ε", "lowest_plasmon_eV": 16.42, "interband_onset_eV": null, "reflectance_percent": {"450 nm": 52, "550 nm": 53, "633 nm": 55, "650 nm": 56}, "permittivity_at_633_nm": {"ε1": -3.8, "ε2": 16}, "interband_ε2": {"0.5 eV": 21, "0.75 eV": 22, "1 eV": 20, "1.25 eV": 20, "1.5 eV": 20, "2 eV": 15, "3 eV": 9.2, "5 eV": 8.0}, "plasmonic_quality_−ε1/ε2_at_633_nm": 0.24, "colour_CIELAB": {"L*": 78, "a*": 0, "b*": 2, "C*": 2}, "sunlight_absorbed_by_an_opaque_piece_percent": 40, "daylight_through_a_10_nm_film_percent": 29, "width_of_hyperbolic_range_eV": 0.0, "absorption_of_a_small_sphere_in_water_um2_per_um3": {"400 to 700 nm": 21, "700 to 1350 nm": 6.6}, "mean_interband_ε2_from_800_to_2500_nm": 20}, "structure": {"cell": {"a": 4.41, "c": 21.577}, "sites": [["Mg", "3a", 0, 0, 0], ["Mg", "6c", 0, 0, 0.2531], ["Rh", "6c", 0, 0, 0.1263], ["Rh", "6c", 0, 0, 0.3763], ["Sn", "3b", 0, 0, 0.5]], "relaxed_in": "r²SCAN", "starting_structure": "a calculated one from the Alexandria database"}, "ground_state": {"method": "r²SCAN", "program": "dft", "energy_above_hull_meV_per_atom": 0, "magnetic_order": "none"}, "notes_on_the_results": {"notes": ["The free electrons' plasma energy is 5.45 eV (5.5 across c and 5.4 along c). The mean ε₁ first rises through zero at 3.98 eV, but with an ε₂ of 5.0 that is too damped to count as a plasmon. The lowest zero that is sharp, or has little loss, is the plasmon at 16.42 eV.", "Up to 8 eV, the mean ε₂ of the transitions between bands has a local peak of 9.0 at 4.8 eV. It is already over 1 at 0.3 eV, the lowest energy that is looked at, so no onset is given. A clear window, in which it stays under 1 just above the plasmon, is looked for only where the plasmon lies under 5 eV.", "Between 0.5 and 5 eV, a small sphere of it in water absorbs with its most prominent peak at 3.84 eV, where its cross-section for each volume is 59 μm² per μm³ and ε is −0.73 + 5.4i for the polarisation that absorbs most. The sphere's plasmon needs ε₁ near −3.5 and a small ε₂.", "From 6.18 eV to 6.49 eV, ε₁ is negative for one polarisation and positive for another. But to count as hyperbolic it has to be larger in size than ε₂ in both, and no such range is 0.05 eV wide. Within that stretch it comes nearest at 6.40 eV, where ε is 0.16 + 4.2i across c and −0.17 + 4.2i along c."]}, "run_times": {"this_property": ["r²SCAN single point with independent-particle optics (8 atoms, 500 k-points, 115 bands, k·p interpolation between the k-points): 74 s on 4 vCPUs (AMD EPYC)."]}}